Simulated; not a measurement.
{"formula": "NaCuTeSe3", "space_group": "P2_1/m", "property": "optical response and colour of a metal", "method": {"name": "r²SCAN+rVV10", "program": "dft", "known_error": "In our tests on 21 metals, its reflectance near 633 nm missed the measured one by 4 percentage points in the median, but by 19 to 28 in copper, TiN and AuAl₂, and in an earlier test by 38 in VN."}, "notes": ["The spectrum is that of independent particles, without local fields or spin–orbit coupling. The free electrons' damping isn't calculated, but taken as 0.1 eV. The transitions between bands are smeared by 0.1 eV, and their lifetimes, which would smooth peaks and dips, are left out.", "A reflectance is a flat surface's at normal incidence, and the colour is that of its mirror reflection in daylight. They and ε are means over polarisations. The film is free-standing and has that mean ε, and the sunlight is AM1.5G. The sphere is far smaller than the wavelength, and a value for a range is a mean over photon energy.", "The remaining notes are on the crystal's structure and ground state.", "r²SCAN+rVV10 puts Cu's and Ag's filled d levels too high, so such a compound's gap is typically 0.6 to 1.1 eV too narrow, and can close."], "caution": "Some of these results are doubtful; see the notes after them.", "structure": {"cell": {"a": 8.609, "b": 3.991, "c": 8.542, "beta": 102.97}, "sites": [["Na", "2e", 0.2449, 0.25, 0.1836], ["Cu", "2e", 0.5742, 0.25, 0.0706], ["Te", "2e", 0.1588, 0.25, 0.6697], ["Se", "2e", 0.4826, 0.25, 0.7777], ["Se", "2e", 0.8146, 0.25, 0.5559], ["Se", "2e", 0.8763, 0.25, 0.1103]], "relaxed_in": "r²SCAN+rVV10", "starting_structure": "a calculated one from the Alexandria database"}, "values": {"unscreened_plasma_energy_of_free_electrons_eV": null, "polarisation_of_plasmon_and_onset": "none, as they are those of the mean ε", "lowest_plasmon_eV": null, "interband_onset_eV": null, "reflectance_percent": {"450 nm": 45, "550 nm": 47, "633 nm": 46, "650 nm": 46}, "permittivity_at_633_nm": {"ε1": 15, "ε2": 17}, "interband_ε2": {"0.5 eV": 1.8, "0.75 eV": 6.0, "1 eV": 5.4, "1.25 eV": 7.6, "1.5 eV": 9.9, "2 eV": 17, "3 eV": 15, "5 eV": 5.1}, "colour_CIELAB": {"L*": 74, "a*": -1, "b*": 1, "C*": 1}, "sunlight_absorbed_by_an_opaque_piece_percent": 57, "daylight_through_a_10_nm_film_percent": 25, "width_of_hyperbolic_range_eV": 0.03, "absorption_of_a_small_sphere_in_water_um2_per_um3": {"400 to 700 nm": 10, "700 to 1350 nm": 2.3}, "mean_interband_ε2_from_800_to_2500_nm": 6.3}, "ground_state": {"method": "r²SCAN+rVV10", "program": "dft", "energy_above_hull_meV_per_atom": 74, "magnetic_order": "none"}, "notes_on_the_results": {"notes": ["In this method it is a semimetal, whose few free carriers depend on how the Fermi level is smeared. Their plasma energy comes out about 1.0 eV (1.6 along b, 0.7 at 3° from c and 0.3 nearly perpendicular to the bc plane), which is too rough to count as a value, and the plasmon gets none either.", "Up to 8 eV, the mean ε₂ of the transitions between bands has a local peak of 18 at 2.4 eV. It is already over 1 at 0.3 eV, the lowest energy that is looked at, so no onset is given.", "At 633 nm, by axis, ε is 14 + 25i at 27° from a, 15 + 15i along b and 16 + 11i at 14° from c. Depending on the polarisation, the reflectance runs from 41 to 52%, a contrast of 11 points.", "Between 0.5 and 5 eV, a small sphere of it in water absorbs with its most prominent peak at 4.88 eV, where its cross-section for each volume is 97 μm² per μm³ and ε is −2.4 + 3.9i for the polarisation that absorbs most. The sphere's plasmon needs ε₁ near −3.5 and a small ε₂.", "From 3.04 eV to 3.83 eV, ε₁ is negative for one polarisation and positive for another, and that is the widest of several such stretches. But to count as hyperbolic it has to be larger in size than ε₂ in both, and no such range is 0.05 eV wide. Within that stretch it comes nearest at 3.56 eV, where ε is −4.1 + 12i along b and 7.7 + 17i at 28° from a."]}, "run_times": {"this_property": ["r²SCAN+rVV10 single point with independent-particle optics (12 atoms, 210 k-points, 105-point k-mesh for the optics, 172 bands, k·p interpolation between the k-points): 86 s on 16 vCPUs (Intel Xeon)."]}}